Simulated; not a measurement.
{"series": "CH3N(CH3)CH2CN(CH2)CH3*, on the clean faces of conductors", "what_changes": "the face", "about": "These values are gathered from the members' own records, and the series may have further members that aren't given here. A pair of members is compared in the methods that have both. The methods disagree on it if two put it in opposite orders, each by more than any stated margin, and it's otherwise too close to tell if one is within that margin. Signs are counted likewise. A percentage is null where the mean size is within the margin. Agreement between methods doesn't show that they're right.", "quantities": [{"quantity": "the energy of 6 CH4(g) + 2 NH3(g) → CH3N(CH3)CH2CN(CH2)CH3* + 8.5 H2(g), in eV", "methods_and_checks": ["Plane-wave PAW DFT. rev-vdW-DF2 made the structures and vibrations, from starts that learned potentials proposed, and r²SCAN+rVV10, optB88-vdW and RPBE are single points on those structures. optB88-vdW is close kin to rev-vdW-DF2, so their agreement shows little, and RPBE has no dispersion, so it binds large fragments too weakly. A star marks what is adsorbed. Each fragment is alone in its cell on a clean face, where a film that grows is crowded and rough. Energies are electronic, with no zero-point energy unless they say so. Against 9 binding energies of H, O and small molecules on Ru, Rh and Ir, derived from measurements, the mean absolute error was 0.33 eV (29% of the mean size) in rev-vdW-DF2, 0.49 (43%) in r²SCAN+rVV10, 0.33 (29%) in optB88-vdW and 0.29 (25%) in RPBE. In rev-vdW-DF2, all of them were too strong. RPBE's error is mostly that of NH₃ and two alkanes, which it binds too weakly or not at all. In rev-vdW-DF2, 7 differences between them of over 0.2 eV (0.61 on average) were 25% off, and 100% had the right sign. So rev-vdW-DF2 missed our pass mark (0.2 eV and 25%, with differences under 50% off and 85% right in sign). Trends between faces are barely tested. No measured case had a halogen, a precursor or a large ligand, or was on Mo or a compound."], "members": [{"member": "CoAl(110)", "rev-vdW-DF2": 5.25, "r²SCAN+rVV10": 5.8, "optB88-vdW": 5.24, "RPBE": 8.23}, {"member": "NiSi₂(111)", "rev-vdW-DF2": 5.31, "r²SCAN+rVV10": 5.87, "optB88-vdW": 5.26, "RPBE": 8.39}], "agreement": {"margin": 0.05, "all methods but RPBE": {"on_each_member's_sign": {"agree": 2, "disagree": 0}, "on_each_pair's_order": {"agree": 0, "disagree": 0, "too_close_to_tell": 1}}, "all methods": {"on_each_member's_sign": {"agree": 2, "disagree": 0}, "on_each_pair's_order": {"agree": 0, "disagree": 0, "too_close_to_tell": 1}}, "r²SCAN+rVV10 against rev-vdW-DF2": {"on_each_member's_sign": {"agree": 2, "disagree": 0}, "on_each_pair's_order": {"agree": 1, "disagree": 0}, "mean_difference": 0.555, "mean_absolute_difference_as_percent_of_the_mean_size": 10.5, "mean_absolute_difference_in_changes_between_members_as_percent_of_their_mean_size": 16.7}, "optB88-vdW against rev-vdW-DF2": {"on_each_member's_sign": {"agree": 2, "disagree": 0}, "on_each_pair's_order": {"agree": 0, "disagree": 0, "too_close_to_tell": 1}, "mean_difference": -0.03, "mean_absolute_difference_as_percent_of_the_mean_size": 0.6, "mean_absolute_difference_in_changes_between_members_as_percent_of_their_mean_size": 66.7}, "RPBE against rev-vdW-DF2": {"on_each_member's_sign": {"agree": 2, "disagree": 0}, "on_each_pair's_order": {"agree": 1, "disagree": 0}, "mean_difference": 3.03, "mean_absolute_difference_as_percent_of_the_mean_size": 57.4, "mean_absolute_difference_in_changes_between_members_as_percent_of_their_mean_size": 166.7}}}]}